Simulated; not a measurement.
{"formula": "Rb2BaCdAs2", "space_group": "Pmc2_1", "property": "refractive index and optical absorption", "method": {"name": "r²SCAN+rVV10 by independent particles, moved to HSE06's gap, without excitons, local fields, phonons or spin–orbit coupling", "program": "dft", "known_error": "In our tests on 54 crystals with direct gaps over 1.2 eV, it missed the refractive index measured below the gap by 3% on average, while Abbe numbers were about a quarter too high, and absorption near the edge was often only half the measured."}, "caution": "Some of these results are doubtful; see the notes after them.", "values": {"refractive_index_at_long_wavelengths": 2.96, "electronic_permittivity": 8.77, "refractive_index_at_589_nm": 3.49, "refractive_index_at_589_nm_by_polarisation": {"along a": 3.66, "along b": 3.31, "along c": 3.5}, "birefringence_at_long_wavelengths": 0.151, "birefringence_at_589_nm": 0.347, "abbe_number": null, "onset_of_direct_absorption_at_1_per_μm_eV": 0.9, "onset_above_band_gap_eV": 0.12, "onset_of_direct_absorption_at_10_per_μm_eV": 2.06, "direct_absorption_at_589_nm_per_μm": 12, "efficiency_of_an_ideal_solar_cell_0.5_μm_thick_by_direct_absorption_percent": 22.8}, "structure": {"cell": {"a": 4.832, "b": 9.694, "c": 8.145}, "sites": [["Rb", "2a", 0, 0.1632, 0], ["Rb", "2b", 0.5, 0.0767, 0.3206], ["Ba", "2a", 0, 0.4477, 0.3415], ["Cd", "2b", 0.5, 0.3249, 0.6819], ["As", "2a", 0, 0.1893, 0.5982], ["As", "2b", 0.5, 0.3974, 0.0463]], "relaxed_in": "r²SCAN+rVV10", "starting_structure": "a calculated one from the Alexandria database"}, "ground_state": {"method": "r²SCAN+rVV10", "program": "dft", "energy_above_hull_meV_per_atom": 2, "magnetic_order": "none"}, "notes_on_the_results": {"notes": ["Every transition is moved up by 0.27 eV, which makes the least direct gap 0.81 eV, as in HSE06. The band gap in HSE06 is 0.78 eV, and without phonons nothing is absorbed between the two.", "The transition across r²SCAN+rVV10's least direct gap, at Γ, is weak: its Kane energy 2|p|²/m is 0.98 eV, as a mean over polarisations (2.9 along a, 0.00 along b and 0.00 along c). The first transition at that point whose mean Kane energy is 1 eV or more lies 0.05 eV higher.", "Some polarisation reaches 1 per μm at 0.84 eV, and at 1.10 eV all of them do, a spread of 0.26 eV. By axis, it is first reached at 0.84 eV along a, 1.10 eV along b and 0.88 eV along c.", "Up to 8 eV, the mean ε₂, smoothed by 0.1 eV, has peaks of 11 at 3.0 eV and 11 at 3.9 eV.", "Light of 589 nm lies above the direct gap, so the index there is the real part of a complex one, which we haven't tested and which can change fast with the wavelength. The mean index rises by 0.5344 from 656 to 486 nm, for an Abbe number of 4.7, which doesn't count, since the crystal absorbs at or near those wavelengths.", "Sunlight (AM1.5G) offers 55.9 mA/cm² above the band gap of 0.78 eV, of which a film 500 nm thick on a mirror, with no reflection at its front, absorbs 50.2. With only the radiative loss of a perfect absorber with that gap, a film's efficiency would be 22.8%.", "The onsets share the error of HSE06's gap. In our tests on 27 semiconductors to which it gave under 1 eV, HSE06 missed the measured gap by 0.2 eV on average.", "The remaining notes are on the crystal's structure and ground state.", "At its size, the gap in r²SCAN+rVV10 is typically 20 to 40% too narrow, by our tests, and can be under half the real one."]}, "run_times": {"this_property": ["HSE06 single point with band energies (12 atoms, 54 k-points, bands at 5 k-points): 39 s on 16 vCPUs (Intel Xeon).", "r²SCAN+rVV10 single point with independent-particle optics (12 atoms, 90 k-points, 45-point k-mesh for the optics, 155 bands, k·p interpolation between the k-points): 6.0 min on 4 vCPUs (Intel Xeon).", "r²SCAN+rVV10 single point with independent-particle optics (12 atoms, 90 k-points, 1 k-point for the optics, 30 empty bands): 94 s on 4 vCPUs (Intel Xeon).", "Together these used 41 vCPU-minutes."]}}